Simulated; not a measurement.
{"what": "the O 1s, Zn 2p and Hf 4f XPS lines at a defect", "defect": "a vacancy of O", "passivant": "H", "place": "1.0 Å into the amorphous HfO₂ from interface 1, amorphous InGaZn₄O₇ under amorphous HfO₂", "stack": "amorphous HfO₂ on amorphous InGaZn₄O₇", "series": ["XPS lines: H at the O vacancy of amorphous HfO₂ in a stack of amorphous HfO₂ on amorphous InGaZn₄O₇, by its depth at interface 1, amorphous InGaZn₄O₇ under amorphous HfO₂"], "model": "The clean cell has 263 atoms and is 11.0 × 11.0 Å in the plane. It repeats 14 Å of amorphous InGaZn₄O₇ and 12 Å of amorphous HfO₂, with no vacuum. The periodic stack has 14 Å of amorphous InGaZn₄O₇ and 12 Å of amorphous HfO₂, with two abrupt interfaces and no hydrogen. Both glasses were melted and quenched together, with walls to keep their cations from mixing, on the learned potential NEP89, and then annealed on the learned potential PET-MAD, while a restraint kept the layers from polarising along the normal. This one was chosen from 10 that r²SCAN relaxed, by their energies, gaps, built-in fields and odd coordinations. r²SCAN aged it by keeping whichever of 560 local disturbances lowered it, and relaxed its atoms and its period at a fixed area. It is one model of many possible local structures.", "method": "XPS binding energies by ΔSCF in VASP 6.6.1, with plane waves to 420 eV and PAW potentials, in the screened hybrid HSE06, the meta-GGA r²SCAN and the GGA PBEsol, each self-consistent. A binding energy is the total energy with one core electron taken from one atom, less the ground state's, with the atoms held. The valence electrons relax about the hole. The hole is spherical and has no spin, and the other core electrons are frozen, so there are no multiplets, spin–orbit splittings, satellites or widths. The structures were relaxed beforehand in our DFT code's HSE06. The runs have the one k-point (¼, ¼, ¼). The electron leaves the cell, and the hole's periodic images are removed by this study's own solution of Komsa and Pasquarello's model, with the layers' calculated optical permittivities. That leaves a lone hole at its nearest interface, with the thick layer on each side going on for ever, and with any layer of under 8.5 Å between them as it is. No layer has free carriers. The defect has the lowest form that a search found near its site, from starts that were built by rule or proposed by learned potentials. It's named as it was built, and its bonds show what it became. Only a few of the added and near atoms have a hole. Most near ones were picked for a bond to an added atom or for the largest change of their potential in our DFT code, so they aren't typical. Each charge has the spin that a search for lower electronic states found in our DFT code, and keeps it with the hole. Of the charges that stayed at the defect, those given are up to three that HSE06 has lowest as the Fermi level crosses the upper half of the gap of amorphous InGaZn₄O₇, with the one at its top, and the neutral one of a bare O vacancy. None under −4 was tried, and those over +4 only for some impurities and added protons. The defect's own images are removed by that model too, with static permittivities, and its cell is lined up with the clean stack at the far atoms. The PAW files are Ga_d, H, Hf_sv_GW, In_d, O and Zn. VASP's warning from BRMIX comes once, as a charged cell's run starts from neutral atoms' densities, and is harmless there. Where mixing didn't settle, a run went on by direct minimisation, and any error from FEXCP is that first try's.", "known_errors": "Against measurements, this study's HSE06 values (r²SCAN's at metals) were off on average by 0.32 eV (28.4%) in 55 shifts of atoms at interfaces or defects (with the right sign in 50 of the 51 of 0.3 eV or more), 0.33 eV (12.1%) in 16 shifts between layers (with the right sign in 16 of the 16 of 0.3 eV or more) and 0.42 eV (42% of a typical shift of 1 eV) in 38 lines counted from another element's or from a metal's Fermi level. Our marks are 25% with nine right signs in ten for each of the first two groups, and 0.5 eV for the third. By those, the first misses. Without GeO₂'s values, whose miss led us to change Ge's PAW file, the first group was 0.29 eV (26.6%) off, and the first misses. 49 more measured values have no calculated one. A measured peak's assignment to a bonding is itself often inferred, and some were measured on another shell, as Ga's and Ge's 3d. Of the shifts in the first two groups, O's 12 were 0.50 eV (32.1%) off. As a test of the frozen core, HSE06's shifts between gas molecules were set against all-electron ΔSCF in PySCF: O 1s was, on average over 15 shifts, 0.02 eV (1%) off; Zn 2p was, on average over 2 shifts, 0.07 eV (5%) too small; Hf 4f was, on average over 3 shifts, 0.29 eV (21%) too large. In r²SCAN, a cell of twice the area moved six shifts in three clean stacks by up to 0.04 eV (4% of a shift of 1 eV), and a 4 × 4 mesh of k-points by up to 0.01. A shift between two layers includes this model's interface dipole. Its error can only be judged from the band offsets, which have the functional's own error too. Over this study's defects the size checks average 0.02, 0.03 and 0.07 eV at charges 0, ±1 and ±2 (about 9, 3 and 6% of the initial-state changes), though far-reaching forms have none. At ±3 and ±4, where few have one, the correction for the defect's images averages 0.4 eV (25%). No higher charge has one, so those are the least sure. ", "notes": ["With the defect in charge +3, the passivant has left the vacancy's neighbours, and bonds only to O241; the vacancy has moved or spread from the site that is named; O241 lies 1.5 Å from its own site in the clean stack; H264 lies 1.7 Å from the site of O191, on which it was put; 19 bonds beyond the defect's own atoms have formed or broken, so the changes include a rearrangement of the stack."], "conventions": "A shift is positive where the binding energy is higher, and counts from a layer's mean line in the clean stack: O 1s and Zn 2p from that of the amorphous InGaZn₄O₇ and O 1s and Hf 4f from that of the amorphous HfO₂. A mean line is that of the layer's regular inner atoms, with their mean initial state and the mean screening of up to three of them. A shift's initial-state part is that of the core's Kohn–Sham level in the ground state, and its final-state part is the rest, which comes from how the hole is screened. Where both layers have an element, each atom's shift counts from the layer in which it lies. No shift between the two layers is given, since this model's interface dipole is probably far from a real stack's. Each binding energy is calculated as a difference from the same line in a gas, and put on an absolute scale by the measured O 1s at 539.9 eV in H₂O (as given in Huang, J. Chem. Theory Comput., 20, 7990, 2024) and Zn 2p₃/₂ at 1029.1 eV in Zn (as given in J. Chem. Phys., 68, 696, 1978). A shift uses no measured value. The valence edge of amorphous InGaZn₄O₇ is its bulk's, at the layer's middle in the clean stack, in each functional's own bands, and a crystal's includes spin–orbit coupling. Its distance from this cell's last filled level is our DFT code's, with r²SCAN's for PBEsol. A measurement from the Fermi level is higher by that level's height over the edge. An IAO charge is an atom's charge in our DFT code's intrinsic atomic orbitals, in HSE06, without the hole. Atoms keep their numbers in the clean stack. A depth counts from the plane that divides two layers, which an interface's own atoms can lie on either side of. Interface 1 is amorphous InGaZn₄O₇ under amorphous HfO₂. Interface 2 is amorphous InGaZn₄O₇ over amorphous HfO₂. Added atoms follow the last. A change is an atom's binding energy with the defect, less its own in the clean stack. Places in Å count from the defect's centre, with z across the layers. In the model of the images the defect is three Gaussian charges of either sign, at that centre and 4 Å above and below it, which add up to its own and are fitted to the far atoms' levels.", "mean_lines_of_the_clean_stack": [{"line": "Zn 2p", "layer": "amorphous InGaZn₄O₇", "inner_atoms": 20, "of_which_a_hole_counts_in_the_mean": 3, "shift_eV": "the zero", "Zn 2p₃/₂ binding energy from the valence edge of amorphous InGaZn₄O₇, eV": {"HSE06": 1019.28, "r²SCAN": 1019.96, "PBEsol": 1020.03}, "standard_deviation_of_their_initial_state_shifts_in_PBEsol_eV": 0.21, "slope_of_the_layer's_initial_state_shifts_along_z_in_PBEsol_eV_per_nm": -0.12, "part of the line that is screening by the other layers, in the continuum model, eV": -0.01}, {"line": "O 1s", "layer": "amorphous InGaZn₄O₇", "inner_atoms": 44, "of_which_a_hole_counts_in_the_mean": 3, "shift_eV": "the zero", "O 1s binding energy from the valence edge of amorphous InGaZn₄O₇, eV": {"HSE06": 527.89, "r²SCAN": 528.72, "PBEsol": 529.04}, "standard_deviation_of_their_initial_state_shifts_in_PBEsol_eV": 0.29, "slope_of_the_layer's_initial_state_shifts_along_z_in_PBEsol_eV_per_nm": -0.12, "part of the line that is screening by the other layers, in the continuum model, eV": -0.01}, {"line": "Hf 4f", "layer": "amorphous HfO₂", "inner_atoms": 21, "of_which_a_hole_counts_in_the_mean": 3, "shift_eV": "the zero", "Hf 4f binding energy on a scale that puts the mean O 1s line of the amorphous HfO₂ at 531 eV, less that of gaseous HfF₄ from the vacuum, eV": {"HSE06": -7.97, "r²SCAN": -7.9, "PBEsol": -8.04}, "standard_deviation_of_their_initial_state_shifts_in_PBEsol_eV": 0.26, "slope_of_the_layer's_initial_state_shifts_along_z_in_PBEsol_eV_per_nm": 0.15, "part of the line that is screening by the other layers, in the continuum model, eV": 0.01}, {"line": "O 1s", "layer": "amorphous HfO₂", "inner_atoms": 39, "of_which_a_hole_counts_in_the_mean": 3, "shift_eV": "the zero", "standard_deviation_of_their_initial_state_shifts_in_PBEsol_eV": 0.27, "slope_of_the_layer's_initial_state_shifts_along_z_in_PBEsol_eV_per_nm": 0.15, "part of the line that is screening by the other layers, in the continuum model, eV": 0.01}], "the_same_atoms_in_the_clean_stack": [{"atom": "O241", "place": "0.3 Å into the amorphous HfO₂ from interface 1", "bonds_angstrom": {"Zn32": 2.109, "Hf167": 2.118, "Hf169": 2.179, "Ga9": 2.257}, "iao_charge": -0.92, "O 1s shift, eV": {"HSE06": -0.14, "r²SCAN": -0.12, "PBEsol": -0.13}, "parts_of_PBEsol's_shift_eV": {"initial_state": 0.09, "final_state": -0.22}}, {"atom": "Zn29", "place": "0.8 Å into the amorphous InGaZn₄O₇ from interface 1", "bonds_angstrom": {"O191": 1.964, "O68": 2.007, "O116": 2.044, "O243": 2.123}, "iao_charge": 1.49, "Zn 2p shift, eV": {"HSE06": -0.08, "r²SCAN": -0.04, "PBEsol": -0.06}, "parts_of_PBEsol's_shift_eV": {"initial_state": -0.07, "final_state": 0.01}}, {"atom": "Hf167", "place": "1.0 Å into the amorphous HfO₂ from interface 1", "bonds_angstrom": {"O191": 2.027, "O192": 2.08, "O199": 2.082, "O129": 2.112, "O117": 2.115, "O241": 2.118}, "iao_charge": 1.48, "Hf 4f shift, eV": {"HSE06": -0.12, "r²SCAN": -0.14, "PBEsol": -0.13}, "parts_of_PBEsol's_shift_eV": {"initial_state": -0.14, "final_state": 0.01}}], "with_the_defect": [{"charge": "+3", "net_spin_moment_mu_B": 0, "Fermi levels at which our DFT code's HSE06 has it lowest of the charges that stayed at the defect, in eV over the valence edge of amorphous InGaZn₄O₇ where that layer comes nearest, in a gap of 2.47 eV": [0.0, 2.47], "place": "1.0 Å into the amorphous HfO₂ from interface 1", "new_bonds_angstrom": {"Zn29–O241": 1.95, "O80–Hf167": 1.98, "O131–Hf175": 2.67, "Hf150–O243": 2.26, "Hf171–O202": 2.64, "Hf181–O237": 2.56, "O241–H264": 0.98}, "broken_bonds_angstrom": {"Ga9–O241": 2.81, "Zn29–O243": 2.59, "Zn32–O241": 3.85, "Zn36–O243": 2.59, "Zn37–O220": 2.52, "O80–Hf159": 3.79, "O80–Hf176": 3.49, "O119–Hf171": 3.08, "Hf147–O229": 2.86, "Hf150–O234": 3.58, "Hf164–O233": 2.96, "Hf169–O241": 3.08, "Hf181–O251": 2.83}, "atoms_with_a_hole": [{"atom": "O241", "which": "bonded to the added H", "place": "0.2 Å into the amorphous HfO₂ from interface 1", "bonds_angstrom": {"H264": 0.983, "Zn29": 1.948, "Hf167": 2.149}, "bond_angles_degrees": [99, 110, 117], "iao_charge": -0.92, "O 1s shift, eV": {"HSE06": 2.3, "r²SCAN": 2.27, "PBEsol": 2.04}, "parts_of_PBEsol's_shift_eV": {"initial_state": 1.55, "final_state": 0.49}, "change_eV": {"HSE06": 2.43, "r²SCAN": 2.4, "PBEsol": 2.17}, "parts_of_PBEsol's_change_eV": {"initial_state": 1.46, "final_state": 0.71}}, {"atom": "Zn29", "which": "2.5 Å from the defect's centre", "place": "1.1 Å into the amorphous InGaZn₄O₇ from interface 1", "bonds_angstrom": {"O68": 1.943, "O241": 1.948, "O116": 2.02, "O122": 2.186}, "iao_charge": 1.49, "Zn 2p shift, eV": {"HSE06": 0.7, "r²SCAN": 0.7, "PBEsol": 0.62}, "parts_of_PBEsol's_shift_eV": {"initial_state": 0.58, "final_state": 0.04}, "change_eV": {"HSE06": 0.77, "r²SCAN": 0.74, "PBEsol": 0.68}, "parts_of_PBEsol's_change_eV": {"initial_state": 0.65, "final_state": 0.03}}, {"atom": "Hf167", "which": "2.5 Å from the defect's centre", "place": "1.2 Å into the amorphous HfO₂ from interface 1", "bonds_angstrom": {"O80": 1.975, "O192": 1.986, "O129": 2.095, "O117": 2.099, "O199": 2.131, "O241": 2.149}, "iao_charge": 1.49, "Hf 4f shift, eV": {"HSE06": 0.29, "r²SCAN": 0.27, "PBEsol": 0.24}, "parts_of_PBEsol's_shift_eV": {"initial_state": 0.19, "final_state": 0.05}, "change_eV": {"HSE06": 0.41, "r²SCAN": 0.4, "PBEsol": 0.37}, "parts_of_PBEsol's_change_eV": {"initial_state": 0.33, "final_state": 0.04}}], "near_atoms_angstrom": {"H264": [0.0, 0.0, 0.0], "O241": [-0.5, 0.3, -0.79], "O234": [0.88, 0.39, 1.46], "Hf167": [-2.27, 1.03, 0.2], "O80": [-2.07, -0.6, 1.29], "Zn29": [-0.97, -1.05, -2.11], "O245": [0.5, -2.51, 0.52], "Hf169": [2.19, 1.56, 0.04], "O225": [2.66, -0.48, 0.13], "Zn46": [1.91, -1.24, -1.52], "O91": [1.9, 0.77, -2.0], "Hf170": [1.87, -1.6, 1.91], "Hf150": [-1.43, -2.35, 1.49], "Hf176": [0.09, 1.82, 2.6], "O116": [0.55, -2.36, -2.33], "O199": [-1.75, 2.11, 1.96], "O185": [1.12, 2.94, 1.2]}, "PBEsol's initial-state changes of the near atoms' lines, with no hole, eV": {"O241 1s": 1.46, "O234 1s": 0.56, "Hf167 4f": 0.33, "O80 1s": 0.52, "Zn29 2p": 0.65, "O245 1s": 0.57, "Hf169 4f": 0.55, "O225 1s": 0.31, "Zn46 2p": 0.57, "O91 1s": 0.68, "Hf170 4f": 0.55, "Hf150 4f": 0.2, "Hf176 4f": 0.16, "O116 1s": 0.69, "O199 1s": 0.64, "O185 1s": 0.96}}], "agreement_of_the_functionals_on_the_changes": {"margin": 0.1, "all methods": {"on_each_atom's_sign": {"agree": 3, "disagree": 0}, "on_each_pair's_order": {"agree": 3, "disagree": 0}}, "r²SCAN against HSE06": {"on_each_atom's_sign": {"agree": 3, "disagree": 0}, "on_each_pair's_order": {"agree": 3, "disagree": 0}, "mean_difference": -0.0233, "mean_absolute_difference_as_percent_of_the_mean_size": 1.9, "mean_absolute_difference_in_changes_between_atoms_as_percent_of_their_mean_size": 1.0}, "PBEsol against HSE06": {"on_each_atom's_sign": {"agree": 3, "disagree": 0}, "on_each_pair's_order": {"agree": 3, "disagree": 0}, "mean_difference": -0.13, "mean_absolute_difference_as_percent_of_the_mean_size": 10.8, "mean_absolute_difference_in_changes_between_atoms_as_percent_of_their_mean_size": 10.9}}, "median minutes for one hole on 32 CPUs, with each functional starting from the last one's orbitals": {"PBEsol": 8.4, "r²SCAN": 8.5, "HSE06": 85.1}, "run_times": ["single points of the ground state in VASP, in PBEsol, then r²SCAN, then HSE06, 2 runs (263 atoms): 6,777 to 9,661 s each on 32 vCPUs (AMD EPYC).", "single points with a core hole in VASP, in PBEsol, then r²SCAN, then HSE06, 18 runs (263 atoms): 3,992 to 7,857 s each on 32 vCPUs (AMD EPYC, Intel Xeon)."]}